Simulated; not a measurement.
{"formula": "PmP3O9", "space_group": "Cc", "property": "refractive index and optical absorption", "method": {"name": "r²SCAN by independent particles, moved to HSE06's gap, without excitons, local fields, phonons or spin–orbit coupling", "program": "our DFT code", "known_error": "We have no test with 4f electrons held in the core, and in our tests on 54 other crystals with direct gaps over 1.2 eV, it missed the refractive index measured below the gap by 3% on average."}, "notes": ["The 4f electrons of Pm are held in the core, so every transition from or to them is missing, and the real crystal can absorb light below these onsets.", "The onsets share the error of HSE06's gap. In our tests on 19 crystals other than halides to which it gave over 6 eV, HSE06 missed the measured gap, mostly an edge of absorption, by 0.65 eV on average, and was usually too narrow.", "The remaining notes are on the crystal's structure and ground state.", "Pm is calculated as trivalent, with its 4f electrons held in the core, so their moment and levels are left out. Its PAW file is pslibrary's, regenerated with an added f projector that was set by agreement with VASP.", "The gap in r²SCAN is usually too narrow, but the 4f levels that are left out, above all Pr's and Tb's, can really lie inside a wide gap, and make the real one narrower still."], "values": {"refractive_index_at_long_wavelengths": 1.55, "electronic_permittivity": 2.4, "refractive_index_at_589_nm": 1.56, "refractive_index_at_589_nm_by_polarisation": {"along b": 1.55, "perpendicular to the ab plane": 1.56, "along a": 1.57}, "birefringence_at_long_wavelengths": 0.015, "birefringence_at_589_nm": 0.016, "abbe_number": 73, "onset_of_direct_absorption_at_1_per_μm_eV": 8.18, "onset_above_band_gap_eV": 0.66, "onset_of_direct_absorption_at_10_per_μm_eV": 8.32, "direct_absorption_at_589_nm_per_μm": 0, "efficiency_of_an_ideal_solar_cell_0.5_μm_thick_by_direct_absorption_percent": 0.0}, "structure": {"cell": {"a": 14.547, "b": 6.827, "c": 10.26, "beta": 127.81}, "sites": [["Pm", "4a", 0, 0.2308, 0], ["P", "4a", 0.1553, 0.4103, 0.837], ["P", "4a", 0.2572, 0.0899, 0.7745], ["P", "4a", 0.3423, 0.395, 0.6579], ["O", "4a", 0.0777, 0.3126, 0.8659], ["O", "4a", 0.1016, 0.4966, 0.1739], ["O", "4a", 0.1365, 0.024, 0.6395], ["O", "4a", 0.2287, 0.4249, 0.4727], ["O", "4a", 0.2552, 0.2606, 0.8797], ["O", "4a", 0.3119, 0.1903, 0.6959], ["O", "4a", 0.3427, 0.0582, 0.3933], ["O", "4a", 0.3529, 0.4497, 0.2687], ["O", "4a", 0.4443, 0.3657, 0.6594]], "relaxed_in": "r²SCAN", "starting_structure": "a guess, made by putting other elements into another crystal's structure, and relaxing or resizing it with learned potentials"}, "ground_state": {"method": "r²SCAN", "program": "our DFT code", "energy_above_hull_meV_per_atom": 24, "magnetic_order_without_4f_moments": "none"}, "notes_on_the_results": {"notes": ["Every transition is moved up by 1.15 eV, which makes the least direct gap 7.57 eV, as in HSE06. The band gap in HSE06 is 7.52 eV, and without phonons nothing is absorbed between the two.", "The transition across r²SCAN's least direct gap, at Γ, is weak: its Kane energy 2|p|²/m is 0.07 eV, as a mean over polarisations. The first transition at that point whose mean Kane energy is 1 eV or more lies 1.10 eV higher.", "Direct absorption that is under 1 per μm, but can still matter in a thick piece, begins at the least direct gap of 7.57 eV.", "The polarisations' onsets lie close together: their spread, from where one reaches 1 per μm to where all do, is 0.01 eV.", "Up to 15 eV, the mean ε₂, smoothed by 0.1 eV, has peaks of 1.7 at 8.7 eV and 3.0 at 11.8 eV.", "The remaining notes are on the crystal's structure and ground state.", "The crystal lies 24 meV per atom above another structure of this formula, one built by analogy with a form of SmP₃O₉, in space group C222_1."]}, "run_times": {"this_property": ["Our DFT code, HSE06 single point with band energies (26 atoms, 18 k-points, bands at 5 k-points): 2.6 min on 16 vCPUs (Intel Xeon).", "Our DFT code, r²SCAN single point with independent-particle optics (26 atoms, 45 k-points, 180 bands, k·p interpolation between the k-points): 3.2 min on 4 vCPUs (Intel Xeon).", "Our DFT code, r²SCAN single point with independent-particle optics (26 atoms, 45 k-points, 1 k-point for the optics, 67 empty bands): 87 s on 4 vCPUs (Intel Xeon).", "Together these used 60 vCPU-minutes."]}}